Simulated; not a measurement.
{"material": "amorphous Sn₅Se₉₅", "nominal_atomic_percent": {"Se": 95.0, "Sn": 5.0}, "how_its_cells_were_made": "A learned potential (a NEP) cooled 6 melts of about 100 atoms (starting temperature 1200 K) at 0.7 K/ps, under 0.3 GPa, and another, PET-MAD, annealed them. VASP, in r²SCAN+rVV10 without spin, then relaxed each glass's atoms and volume at 0 K. The melts were cooled under a load, which was chosen to bring six trial glasses near their measured densities. So fast a quench leaves more disorder than a real glass has, and the composition may really crystallise or unmix.", "cell": "Number 1 of 6. One cell's values scatter about the glass's.", "atoms_in_the_cell": {"Se": 95, "Sn": 5}, "structure": {"method": "A learned potential's quench, last relaxed in r²SCAN+rVV10 by our DFT code.", "cubic_cell_side_angstrom": 14.694, "positions_angstrom": {"Se": [[10.47, 9.5, 5.71], [10.13, 10.86, 3.79], [10.59, 6.34, 11.84], [13.26, 4.23, 14.35], [14.68, 0.23, 8.58], [10.68, 9.01, 0.66], [9.54, 2.23, 3.24], [1.63, 13.86, 3.34], [7.18, 8.82, 5.84], [2.57, 12.63, 11.32], [0.64, 0.67, 4.97], [2.94, 5.26, 5.17], [14.11, 8.48, 4.87], [12.83, 6.96, 11.45], [6.2, 10.98, 14.0], [11.73, 0.1, 13.93], [3.0, 11.31, 0.54], [6.65, 12.03, 4.73], [0.03, 4.29, 2.82], [6.38, 13.0, 10.91], [2.11, 3.03, 9.43], [4.65, 3.81, 4.35], [11.78, 14.35, 4.31], [8.88, 12.75, 4.43], [11.39, 12.94, 0.61], [1.62, 7.84, 2.65], [13.17, 12.81, 10.72], [13.45, 6.52, 14.63], [8.49, 11.63, 14.22], [7.25, 6.17, 11.93], [12.71, 6.86, 2.24], [14.06, 2.74, 11.03], [2.06, 4.09, 13.84], [0.89, 3.64, 7.52], [3.9, 7.09, 1.99], [0.6, 14.47, 13.27], [6.55, 0.96, 4.57], [1.58, 2.54, 2.64], [2.19, 0.62, 9.25], [10.68, 4.61, 6.6], [11.76, 2.15, 11.33], [5.47, 4.78, 11.21], [6.65, 14.62, 9.23], [3.72, 13.13, 5.83], [9.4, 3.24, 0.03], [1.86, 9.47, 9.67], [13.73, 1.02, 14.68], [5.48, 8.74, 2.45], [8.8, 6.91, 8.57], [0.93, 11.74, 3.95], [5.66, 14.34, 1.96], [7.78, 14.47, 0.9], [4.78, 10.4, 8.17], [7.35, 2.04, 6.59], [13.19, 6.72, 9.14], [12.86, 11.43, 14.14], [11.18, 5.21, 2.62], [0.02, 6.49, 6.03], [1.87, 5.55, 12.07], [7.27, 2.87, 13.86], [7.8, 1.76, 10.22], [9.09, 6.07, 1.55], [11.6, 0.66, 6.44], [3.57, 6.95, 13.17], [3.47, 2.31, 13.03], [3.91, 7.27, 5.79], [7.12, 10.2, 7.7], [11.82, 11.37, 12.06], [4.19, 8.71, 11.81], [2.54, 0.54, 14.28], [9.45, 9.6, 13.46], [1.93, 7.23, 8.88], [4.51, 13.66, 12.22], [12.72, 9.81, 6.23], [4.32, 12.68, 8.1], [0.41, 9.24, 13.3], [5.91, 5.37, 0.95], [10.96, 3.43, 8.71], [7.4, 0.53, 13.41], [4.16, 6.96, 8.12], [0.01, 13.72, 6.57], [6.2, 8.83, 0.17], [0.77, 10.95, 8.21], [13.73, 4.59, 4.96], [7.26, 6.63, 6.86], [13.26, 11.28, 8.92], [9.19, 8.33, 2.35], [7.24, 5.12, 2.82], [6.47, 3.57, 9.47], [5.65, 12.07, 2.61], [13.95, 11.01, 2.42], [3.72, 3.54, 2.2], [4.32, 0.65, 5.43], [7.43, 7.83, 10.29], [11.81, 1.57, 2.99]], "Sn": [[9.77, 2.36, 5.79], [11.09, 4.07, 12.95], [2.58, 10.52, 12.82], [13.44, 4.13, 8.95], [1.07, 9.72, 1.07]]}}, "density": {"method": "The volume that VASP's r²SCAN+rVV10 gave after the learned potential's quench.", "known_error": "It was about 4% under the measured density in 32 chalcogenide glasses and films.", "g_per_cm3": 4.24}, "thermal_conductivity": {"method": "Calculated by the harmonic theory of Allen and Feldman, in r²SCAN+rVV10 without spin, by our plane-wave PAW DFT code. That relaxed the cell's atoms again at its volume, to 0.003 eV/Å, and found its force constants by perturbation theory, at 300 eV and Γ. They were interpolated to 4×4×4 wavevectors, with the long-ranged forces of the Born charges. A mode's diffusivity sums its couplings to the others by the heat flux, and we gave that sum's delta function a Gaussian's standard deviation of 0.34 meV, which is four spacings of the lower half of the modes. The modes have Bose–Einstein statistics, and the structure is frozen at every temperature. Anharmonicity, the long free paths of sound waves, any electrons' heat and a film's interfaces are left out.", "known_error": "It usually reads low, and it failed its check on changes. For about 35 chalcogenide glasses and films at room temperature, it gave a median of about 0.75 of the measured value, and 0.6 to 1.15 for eight in ten. Most bulk selenides read about 0.7, as did Ge₂Sb₂Te₅, the best-measured film, while one laboratory's films and two Te-rich glasses mostly read high. It followed the changes among bulk Ge–Ga–Se glasses, but among like tellurides it did worse than assuming none. Other temperatures are unchecked, and many such glasses soften or crystallise below 600 K.", "at_300_k_w_per_m_k": 0.136, "along_x_y_and_z_at_300_k_w_per_m_k": [0.132, 0.142, 0.134], "by_temperature_w_per_m_k": {"100 K": 0.126, "150 K": 0.132, "200 K": 0.134, "250 K": 0.136, "300 K": 0.136, "400 K": 0.137, "500 K": 0.137, "600 K": 0.138}}, "dielectric_response": {"method": "Perturbation theory in r²SCAN+rVV10 by our DFT code, on one shifted k-point, with the ions' part from the harmonic modes at Γ. One soft mode can dominate that part in a cell.", "known_error": "These weren't checked against measurements, and defect levels in a quenched cell's gap can inflate them. In 99 chalcogenide cells the electronic constant was a median 6% above that of a method in VASP, and the static one 9%. In this cell, the program warned that the k-points may be too few for this response.", "electronic_dielectric_constant": 7.91, "static_dielectric_constant": 15.1, "mean_born_charges_e": {"Se": -0.14, "Sn": 2.67}}, "run_times": ["r²SCAN+rVV10 relaxation, perturbation theory with a field and Allen–Feldman sums in our DFT code (100 atoms): 1,310 s on 16 vCPUs (AMD EPYC)."]}